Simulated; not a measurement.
{"formula": "WSi2", "space_group": "P6_222", "property": "point defect", "of": {"defect": "Ge on Si's site"}, "method": {"name": "r²SCAN supercell at one k-point, searched from several starting structures in PBEsol, corrected for its size, and set against HSE06's band edges", "program": "VASP 6.6.1, with our DFT code for the band edges and the permittivity, and pydefect 0.10.1 for the correction", "known_error": "This sort of defect wasn't checked systematically, but donors' levels deeper than 0.1 eV were 0.4 eV from measured ones on average, and anion vacancies' 0.6 eV; formation energies were 0.5 eV off for Schottky and Frenkel pairs, nearly all in halides, and a like calculation of neutral oxygen vacancies was 0.8 eV off."}, "notes": ["Charges from +2 to −2 were calculated, in a supercell of 72 atoms whose images lie 10.3 Å apart. There, at one mean-value k-point, away from Γ, VASP relaxed 13 defect structures with PBEsol, and then, with r²SCAN, the best at each charge that the defect held. A relaxation stops, often at its first step in the second functional, once it is predicted to gain under 4 meV more in the first or 8 meV in the second, and that gain is counted. One that runs out of steps may have up to 50 meV left. The size correction (after Kumagai and Oba) uses a static permittivity of 48 to 52 by axis.", "An electron that might trap itself beside it wasn't sought. Only the nearest neighbours are listed, so longer bonds may be left out.", "The remaining notes are on the crystal's structure and ground state.", "A real form can lie above another if it is made at high pressure or temperature. DFT can also misrank two forms, as r²SCAN puts rutile above anatase, and hcp Co above bcc.", "In an intermetallic compound, boride, carbide or silicide of a transition metal, the gap in r²SCAN can be too wide as well as too narrow."], "structure": {"cell": {"a": 4.58, "c": 6.609}, "sites": [["W", "3c", 0.5, 0, 0], ["Si", "6i", 0.1636, 0.3272, 0]], "relaxed_in": "r²SCAN", "starting_structure": "a calculated one from the Materials Project"}, "values": {"host_band_gap_eV": 0.44, "stable_charges": [0], "transition_levels": [], "formation_energy_with_fermi_level_at_valence_band_top_eV": {"0": 0.74}, "formation_energy_with_fermi_level_in_mid_gap_eV": 0.74, "growth_for_these_energies": {"favours_the_defect": "most", "chemical_potentials_from_elements_at_0_K_eV": {"Ge": 0.0, "Si": -0.13}, "in_equilibrium_with": ["elemental Ge", "solid W₃Si₄ from Alexandria"]}}, "ground_state": {"method": "r²SCAN", "program": "our DFT code", "energy_above_hull_meV_per_atom": 72, "magnetic_order": "none"}, "notes_on_the_results": {"notes": ["Aligned by the mean electrostatic potential, HSE06's valence-band top lies 0.16 eV below r²SCAN's, and its conduction-band bottom 0.13 eV above r²SCAN's, whose gap is 0.15 eV with the supercell's settings. These values leave out spin–orbit coupling, which narrows the ground state's gap by 0.02 eV. Unless it is said below, a deep level stays put while those edges move, so its depth changes by that edge's shift.", "The defect is neutral at every Fermi level, with no level in the gap.", "At a charge of 0, it has 7 Si at 2.58 to 3.15 Å and 5 W at 2.59 to 2.70 Å, where Si had 7 Si at 2.56 to 3.15 Å and 5 W at 2.58 to 2.67 Å.", "The remaining notes are on the crystal's structure and ground state.", "The crystal lies 72 meV per atom above another structure of this formula, a measured one (COD 1532195) in space group I4/mmm."]}, "run_times": {"this_property": ["Our DFT code, r²SCAN single point (9 atoms, 100 k-points): 5 s on 4 vCPUs (AMD EPYC).", "Our DFT code, HSE06 single point with band energies (9 atoms, 144 k-points, bands at 3 k-points): 39 s on 16 vCPUs (AMD EPYC).", "Our DFT code, r²SCAN single point with band energies (9 atoms, 245 k-points, bands at 4 k-points): 7 s on 4 vCPUs (AMD EPYC).", "Our DFT code, r²SCAN DFPT Γ-point phonons, permittivity and Born charges with their ground state (9 atoms, 245 k-points, 700-point k-mesh for the density and further k-points of its own for the field's response): 25 s on 16 vCPUs (AMD EPYC).", "pydefect, finite-size charge corrections, 12 runs: 2 to 6 s each on 4 vCPUs, summing to 32 s.", "Its runs, timed or not, include those on the perfect crystal, and any on an element, but not those behind its hull of competing phases."]}}